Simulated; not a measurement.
{"formula": "CaMoO4", "space_group": "C2/m", "property": "surface energy and band edges", "of": {"face": "(0 0 1)", "terminations": ["O, with Mo at 1.72 Å beneath it as cut", "2 O, with Ca at 0.32 Å beneath it as cut"]}, "method": {"name": "r²SCAN on a slab, with HSE06 for the band edges that are marked so", "program": "dft", "known_error": "In our tests on ten faces, ionisation energies were on average 0.4 eV off in HSE06 and 0.8 in r²SCAN, and up to 1.1 and 1.7 too low (MgO), and seven faces' affinities 0.3 and 0.4 eV off on average, and up to 0.9 and 1.2; the surface energy is untested."}, "notes": ["The band edges are the crystal's own, and leave out the face's states in the gap, which either side may hold.", "The cut isn't flat, but goes round some atoms.", "The cut breaks 7.2 Ca–O (2.26 to 2.43 Å) bonds per nm², for the two new faces together.", "The slab's two sides differ, so its energy and stress are their means, and any pair of numbers is in the order of the terminations.", "The slab is bare and stoichiometric. A learned potential (PET-OMat) chose its cut and starting positions, from which r²SCAN relaxed it, with its middle held. A reconstruction may have been missed.", "The remaining notes are on the crystal's structure and ground state.", "In a wide-gap oxide of Ti, V, Nb, Ta, Mo or W, the gap in r²SCAN is typically 0 to 15% below the measured edge of absorption, by our tests."], "caution": "The crystal's structure or ground state is in some doubt; see the notes after the results.", "structure": {"cell": {"a": 10.997, "b": 10.059, "c": 7.465, "beta": 103.58}, "sites": [["Ca", "4g", 0, 0.1879, 0], ["Ca", "4i", 0.2117, 0, 0.3663], ["Mo", "4h", 0, 0.25, 0.5], ["Mo", "4i", 0.2684, 0, 0.9029], ["O", "4i", 0.1453, 0, 0.0316], ["O", "4i", 0.202, 0, 0.6658], ["O", "8j", 0.0445, 0.1551, 0.3218], ["O", "8j", 0.1272, 0.3491, 0.6037], ["O", "8j", 0.1418, 0.3566, 0.0397]], "relaxed_in": "r²SCAN", "starting_structure": "a guess, made by putting other elements into another crystal's structure, and relaxing or resizing it with learned potentials", "slab": {"atoms": 72, "thickness_A": 21.8, "surface_cell": {"a": 7.45, "b": 7.45, "gamma": 95.1}}}, "values": {"mean_surface_energy_J_per_m2": 0.38, "ionisation_energy_eV": [8.21, 7.44], "electron_affinity_eV": [3.8, 3.02], "ionisation_energy_hse06_eV": [8.98, 8.2], "electron_affinity_hse06_eV": [3.46, 2.68], "filled_surface_states_above_valence_top_eV": 0.37, "mean_tensile_surface_stress_averaged_over_directions_N_per_m": 0.5, "outer_atoms_move_out_from_slab_middle_A": [{"O": -0.02}, {"O": -0.12}]}, "ground_state": {"method": "r²SCAN", "program": "dft", "energy_above_hull_meV_per_atom": 70, "magnetic_order": "none"}, "notes_on_the_results": {"notes": ["The remaining notes are on the crystal's structure and ground state.", "The crystal lies 70 meV per atom above another structure of this formula, a measured one (COD 1570754) in space group I4_1/a."]}, "run_times": {"this_property": ["The learned potential PET-OMat, first guess at the structure, which DFT may not use (24 atoms): 10 s on 4 vCPUs (AMD EPYC).", "The learned potential PET-OMat, screening and relaxations of candidate slabs, 4 runs: from 2.4 min (at most 128 atoms, 1 face) to 12 min (at most 128 atoms, 12 faces) on 16 vCPUs (AMD EPYC), summing to 28 min.", "r²SCAN relaxation in a fixed cell, 6 runs (cell with vacuum): from 31 s (72 atoms, 6 k-points, 6 steps) to 58 s (72 atoms, 9 k-points, 5 steps) on 16 vCPUs (AMD EPYC), summing to 4.2 min.", "r²SCAN single point, 9 runs (cell with vacuum): from 13 s (48 atoms, 4 k-points) to 40 s (72 atoms, 9 k-points) on 16 vCPUs (AMD EPYC), summing to 3.7 min.", "r²SCAN single point, 4 runs: from 14 s (24 atoms, 36 k-points) to 33 s (48 atoms, 4 k-points, cell with vacuum) on 4 vCPUs (AMD EPYC), summing to 84 s.", "r²SCAN single point with band energies, 3 runs (cell with vacuum): from 60 s (72 atoms, 9 k-points, bands at 20 k-points) to 88 s (96 atoms, 6 k-points, bands at 17 k-points) on 16 vCPUs (AMD EPYC), summing to 3.7 min.", "r²SCAN single point with band energies (24 atoms, 18 k-points, bands at 1 k-point): 13 s on 4 vCPUs (AMD EPYC).", "HSE06 single point with band energies (24 atoms, 18 k-points, bands at 2 k-points): 34 s on 16 vCPUs (AMD EPYC).", "HSE06 single point, 3 runs (4 k-points, cell with vacuum): from 48 s (48 atoms) to 3.1 min (72 atoms) on 16 vCPUs (AMD EPYC), summing to 4.8 min.", "Together these used 12 vCPU-hours.", "These runs were for 3 cuts of its faces together."]}}